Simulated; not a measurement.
{"formula": "C10H10N4O4S2", "space_group": "P2_1/c", "property": "effective masses", "method": {"name": "r²SCAN+rVV10 without spin–orbit coupling or phonons, as the bare bands' conductivity masses, averaged over each edge's carriers at 300 K", "program": "The DFT code and BoltzTraP2 26.3.1"}, "notes": ["A carrier's mass is the harmonic mean over directions.", "The distance to the next band is the least at one k-point, among the states within 0.1 eV of the edge.", "Values are capped at 50 mₑ. A heavier mass is only rough, and the interpolation's noise can make it far too light.", "Coordinates of k are in the reciprocal axes of the conventional cell.", "The remaining notes are on the crystal's structure and ground state.", "In a crystal of molecules, the gap in r²SCAN+rVV10 was typically 35 to 45% narrower than by G₀W₀ in our tests."], "caution": "Some of these results are doubtful; see the notes after them.", "values": {"electron_mass_mₑ": 2.7, "electron_masses_by_direction_mₑ": {"along a": 0.94, "along b": 19, "normal to the ab plane": "over 50"}, "electron_density_of_states_mass_mₑ": 6.9, "effective_density_of_conduction_states_at_300_K_per_cm3": 4.5e+20, "conduction_bottom_at": "zone-boundary point k = (0.5, 0.5, 0)", "distance_to_the_next_conduction_band_eV": 0.0, "hole_mass_mₑ": 5.8, "hole_masses_by_direction_mₑ": {"along b": 4.0, "at 15° from [10−1]": 6.7, "at 34° from [101]": 8.4}, "hole_density_of_states_mass_mₑ": 8.2, "effective_density_of_valence_states_at_300_K_per_cm3": 5.9e+20, "valence_top_at": "near k = (0.01, 0.42, 0.04)", "distance_to_the_next_valence_band_eV": 0.0}, "structure": {"cell": {"a": 5.262, "b": 7.823, "c": 14.112, "beta": 98.82}, "sites": [["C", "4e", 0.0193, 0.0149, 0.4513], ["C", "4e", 0.0994, 0.0312, 0.9813], ["C", "4e", 0.1127, 0.6249, 0.1122], ["C", "4e", 0.237, 0.5243, 0.8252], ["C", "4e", 0.3079, 0.135, 0.0369], ["H", "4e", 0.1138, 0.0109, 0.9063], ["H", "4e", 0.2703, 0.707, 0.1012], ["H", "4e", 0.3452, 0.6612, 0.9531], ["H", "4e", 0.4192, 0.5368, 0.7109], ["H", "4e", 0.4745, 0.1866, 0.6923], ["O", "4e", 0.3279, 0.1406, 0.1274], ["O", "4e", 0.4532, 0.215, 0.9887], ["N", "4e", 0.2144, 0.5702, 0.9146], ["N", "4e", 0.4047, 0.5919, 0.7754], ["S", "4e", 0.0099, 0.1284, 0.2812]], "relaxed_in": "r²SCAN+rVV10", "starting_structure": "a measured one from the Crystallography Open Database"}, "ground_state": {"method": "r²SCAN+rVV10", "program": "dft", "energy_above_hull_meV_per_atom": 183, "magnetic_order": "none"}, "notes_on_the_results": {"notes": ["Electrons, whose edge lies at the zone-boundary point k = (0.5, 0.5, 0): 0.94 mₑ along a, 18.8 along b and 580 normal to the ab plane, with a harmonic mean of 2.68. Their density-of-states mass, with all bands and valleys, is 6.89 mₑ. Two bands meet at the edge, to within 5 meV."], "on_the_method": {"known_error": "We have no test on crystals of molecules or on bands as narrow as its holes', whose masses depend strongly on the functional, and whose real carriers often hop as small polarons."}}, "run_times": {"this_property": ["r²SCAN+rVV10 single point with band energies, 6 runs (60 atoms, 20 k-points): from 13 s (bands at 2 k-points) to 87 s (bands at 320 k-points) on 16 vCPUs, summing to 4.5 min.", "BoltzTraP2, band interpolation and Boltzmann transport (60 atoms, 4 bands, 481 irreducible k-points): 4 s on 4 vCPUs (AMD EPYC).", "Together these used 73 vCPU-minutes."]}}